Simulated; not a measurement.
{"formula": "Mg2In2S5", "space_group": "P-3m1", "property": "orbital make-up of the electronic states", "method": {"name": "r²SCAN+rVV10, with Löwdin's projections of the states", "program": "our DFT code", "known_error": "In our tests on 61 crystals, our DFT code and VASP agreed within 0.05 eV on a centre and 1 point on a share nine times in ten, but another choice of orbitals often changes a share by 10 to 60% of itself, and typically moves a centre by 0.1 eV, or by 0.3 for an early metal's d and 0.7 for a metal's p."}, "notes": ["Our DFT code projects the states on free atoms' orbitals, made orthogonal by Löwdin's method, and our own script averages over energy, so counts and shares are approximate.", "A shell's centre is the mean energy of the middle 80% of its filled states, over all its element's atoms, and its marks are the means around their 10% and 90% points. Its count includes its share of the bonds, so a formally empty shell has one too.", "Energies are from the valence-band top, and states are counted down to −17 eV. A shell may have gaps between its marks, so its centre is a mean and needn't be a level. Weight in a distant band can pull a mark far out, and the centre too.", "The shares of the highest filled and the lowest empty state are means over any states that are degenerate with them. Those within 0.3 eV can differ, since a flatter band nearby can outweigh that state.", "The rest of the states lies in shells that aren't named, such as most elements' outer s, or in no orbital, as between the atoms. Most metals' empty p shells aren't projected on, so their neighbours' counts and shares take in part of that weight.", "These states are calculated without spin–orbit coupling, which would split In 5p.", "The remaining notes are on the crystal's structure and ground state.", "The gap in r²SCAN+rVV10 is typically 20 to 30% too narrow, by our tests."], "values": {"filled_shells": {"In 5s": {"electrons_per_atom": 0.9, "centre_eV": -6.62, "lower_mark_eV": -13.0, "upper_mark_eV": -4.0}, "In 5p": {"electrons_per_atom": 1.5, "centre_eV": null, "lower_mark_eV": null, "upper_mark_eV": -2.0}, "S 3p": {"electrons_per_atom": 5.0, "centre_eV": -2.19, "lower_mark_eV": -4.6, "upper_mark_eV": -0.5}}, "shares_within_0.3_eV_of_the_valence_band_top_percent": {"S 3p": 97, "In 5p": 1, "the rest": 2}, "shares_within_0.3_eV_of_the_conduction_band_bottom_percent": {"In 5s": 43, "S 3p": 24, "In 5p": 8, "the rest": 25}, "shares_of_the_highest_filled_state_percent": {"S 3p": 98, "In 5p": 1, "the rest": 2}, "shares_of_the_lowest_empty_state_percent": {"In 5s": 47, "S 3p": 18, "In 5p": 7, "the rest": 29}}, "structure": {"cell": {"a": 3.844, "c": 15.646}, "sites": [["Mg", "2d", "1/3", "2/3", 0.0952], ["In", "2d", "1/3", "2/3", 0.6711], ["S", "1a", 0, 0, 0], ["S", "2d", "1/3", "2/3", 0.4025], ["S", "2d", "1/3", "2/3", 0.8229]], "relaxed_in": "r²SCAN+rVV10", "starting_structure": "a calculated one, made by putting other elements into a structure from the Materials Project or the Crystallography Open Database and relaxing it with the learned potential PET-OMat"}, "ground_state": {"method": "r²SCAN+rVV10", "program": "our DFT code", "energy_above_hull_meV_per_atom": 41, "magnetic_order": "none"}, "notes_on_the_results": {"notes": ["Part of In 5p lies far down, among the s bands, which pull its lower mark down to −13.0 eV, and can pull its centre too, which comes out at −5.95 eV, so neither is given as a value."]}, "run_times": {"this_property": ["Our DFT code, r²SCAN+rVV10 single point with density of states (9 atoms, 192 k-points, 1,156-point k-mesh for the density of states): 11 s on 16 vCPUs (AMD EPYC)."]}}